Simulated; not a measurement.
{"formula": "Cs3KAu6S5", "space_group": "P31m", "property": "effective masses", "method": {"name": "r²SCAN+rVV10 without spin–orbit coupling or phonons, as the bare bands' conductivity masses, averaged over each edge's carriers at 300 K", "program": "The DFT code and BoltzTraP2 26.3.1", "known_error": "In our tests against HSE06 with spin–orbit coupling, r²SCAN's mean masses were 8% off for the electrons of 12 semiconductors and 13% off for the holes of nine, which were mostly too light."}, "notes": ["A carrier's mass is the harmonic mean over directions.", "The distance to the next band is the least at one k-point, among the states within 0.1 eV of the edge.", "Spin–orbit coupling on its heavy atoms can change the masses markedly.", "Coordinates of k are in the reciprocal axes of the conventional cell.", "The remaining notes are on the crystal's structure and ground state.", "The gap in r²SCAN+rVV10 is typically 20 to 30% too narrow, by our tests."], "caution": "The crystal's structure or ground state is in some doubt; see the notes after the results.", "structure": {"cell": {"a": 10.306, "c": 4.987}, "sites": [["Cs", "3c", 0.4029, 0, 0], ["K", "1a", 0, 0, 0.2819], ["Au", "6d", 0.1698, 0.7239, 0.5199], ["S", "2b", "1/3", "2/3", 0.3017], ["S", "3c", 0.7711, 0, 0.7374]], "relaxed_in": "r²SCAN+rVV10", "starting_structure": "a calculated one, made by putting other elements into a structure from the Materials Project or the Crystallography Open Database and relaxing it with the learned potential PET-OMat"}, "values": {"electron_mass_mₑ": 0.81, "electron_masses_by_direction_mₑ": {"in the ab plane": 0.82, "along c": 0.78}, "electron_density_of_states_mass_mₑ": 1.2, "effective_density_of_conduction_states_at_300_K_per_cm3": 3.4e+19, "conduction_bottom_at": "near k = (0.64, −0.32, 0.02)", "distance_to_the_next_conduction_band_eV": 0.48, "hole_mass_mₑ": 2.9, "hole_masses_by_direction_mₑ": {"in the ab plane": 3.1, "along c": 2.7}, "hole_density_of_states_mass_mₑ": 4.6, "effective_density_of_valence_states_at_300_K_per_cm3": 2.5e+20, "valence_top_at": "M", "distance_to_the_next_valence_band_eV": 0.0}, "ground_state": {"method": "r²SCAN+rVV10", "program": "dft", "energy_above_hull_meV_per_atom": 15, "magnetic_order": "none"}, "notes_on_the_results": {"notes": ["The remaining notes are on the crystal's structure and ground state.", "The crystal's relaxation moved far from the starting structure."]}, "run_times": {"this_property": ["r²SCAN+rVV10 single point with band energies, 5 runs (15 atoms, 24 k-points): from 12 s (bands at 24 k-points) to 2.0 min (bands at 320 k-points) on 16 vCPUs (Intel Xeon), summing to 5.3 min.", "r²SCAN+rVV10 single point with band energies (15 atoms, 24 k-points, bands at 1 k-point): 14 s on 4 vCPUs (Intel Xeon).", "BoltzTraP2, band interpolation and Boltzmann transport (15 atoms, 4 bands, 218 irreducible k-points): 3 s on 4 vCPUs (AMD EPYC).", "Together these used 86 vCPU-minutes."]}}